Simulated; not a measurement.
{"formula": "Li2CdFeCl6", "space_group": "P1", "property": "magnetic ground state among collinear orders", "method": {"name": "r²SCAN+U (U = 2.5 eV on Fe)", "program": "dft", "known_error": "On oxides and halides with a U in our tests, it told rightly whether a magnet has a net moment or is an antiferromagnet in 158 of 184, missed measured ordered moments by 0.3 μB on average, and gave an order to 10 of 11 that really have none. Its competing phases and elements may have used any of our builds. Put on one zero, their energies agreed within 0.13 meV per atom in nine of ten, but about one magnetic run in fifty ended in another state."}, "notes": ["The moments are spins alone, and a site's is that within a sphere whose radius is about 0.4 of its atom's shortest bond.", "A label such as Cl4 counts that element's sites, in the structure's order.", "In our tests on five chlorides and bromides, the gap in r²SCAN with a U was up to 1.5 eV too narrow.", "With a U, an order of the d orbitals can distort a crystal far more than it really does."], "caution": "Some of these results are doubtful; see the notes after them.", "values": {"magnetic_order": "antiferromagnetic", "kind_of_order_is_decided_in_this_method": true, "net_moment_μB_per_formula_unit": 0.0, "site_moments_μB": {"Fe": [3.61, -3.61], "Cl4": [0.03, -0.03], "Cl1": [0.03, -0.03]}, "list_of_orders": [{"order": "the ground state's order (spins opposed in all of the Fe–Fe pairs at 6.35 Å, half at 6.41 Å, all at 6.90 Å and half at 6.94 Å)", "energy_meV_per_magnetic_atom": -0.9}, {"order": "spins opposed in none of the Fe–Fe pairs at 6.35 Å, none at 6.41 Å, all at 6.90 Å and all at 6.94 Å", "energy_meV_per_magnetic_atom": -0.8}, {"order": "spins opposed in none of the Fe–Fe pairs at 6.35 Å, all at 6.41 Å, all at 6.90 Å and half at 6.94 Å", "energy_meV_per_magnetic_atom": -0.8}, {"order": "spins opposed in none of the Fe–Fe pairs at 6.35 Å, all at 6.41 Å, none at 6.90 Å and half at 6.94 Å", "energy_meV_per_magnetic_atom": -0.5}, {"order": "parallel spins", "energy_meV_per_magnetic_atom": 0}]}, "structure": {"cell": {"a": 6.35, "b": 6.398, "c": 6.898, "alpha": 62.75, "beta": 63.01, "gamma": 60.4}, "sites": [["Li", "1a", 0, 0, 0], ["Li", "1a", 0.496, 0.4859, 0.5165], ["Cd", "1a", 0.301, 0.2985, 0.0978], ["Fe", "1a", 0.803, 0.8041, 0.5848], ["Cl", "1a", 0.068, 0.7196, 0.7985], ["Cl", "1a", 0.2078, 0.5928, 0.3081], ["Cl", "1a", 0.4039, 0.0751, 0.7999], ["Cl", "1a", 0.5939, 0.8814, 0.3145], ["Cl", "1a", 0.7144, 0.4043, 0.8013], ["Cl", "1a", 0.8867, 0.2071, 0.309]], "relaxed_in": "r²SCAN+U (U = 2.5 eV on Fe)", "starting_structure": "a calculated one from the Alexandria database"}, "ground_state": {"method": "r²SCAN+U", "program": "dft", "energy_above_hull_meV_per_atom": 28}, "notes_on_the_results": {"notes": ["By their coarse meshes of k-points, the list's energies can be several meV off.", "The lowest orders that were compared lie within 1 meV per magnetic atom of each other, so in this method the crystal would order only below about 10 K, if at all, unless other pairs of spins couple more strongly.", "The crystal's relaxation began in space group R3 with 10 atoms in the primitive cell, and didn't keep that symmetry.", "Spins are opposed in all of the Fe–Fe pairs at 6.35 Å and in half at 6.41 Å. The spins form alternating (101) layers, 4.7 Å apart. With its spins parallel, the net moment is 4.00 μB per formula unit, which counts the spin outside the spheres too.", "This is the lowest state found from nine collinear starts. The list's distances and energies, per Fe, are from rougher runs with fewer k-points, on the structure relaxed from parallel spins. With the full k-points, and relaxed only where that promised a gain, this state lies 0.9 meV per Fe below parallel spins. Relaxing this order promised next to no gain, so its structure is the one to which the parallel start relaxed. The list leaves out further states, from −0.5 up.", "The electrons with a U may settle in several states, and this is the lowest that a search found in this cell. The orbitals with a U have less symmetry than the starting structure, and the atoms were free to follow. A run that starts from free atoms' orbitals, with high parallel spins, ends instead in a metal. That lies 77 meV per atom above the lowest state that a search of the orbitals finds, with both on a starting guess that a learned potential had relaxed and DFT hadn't."]}}